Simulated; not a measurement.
{"formula": "PtSi3P2", "space_group": "P1", "property": "second-order optical susceptibility", "method": {"name": "r²SCAN perturbation theory to third order, for the electrons at low frequency with the ions held", "program": "The DFT code, with our own scripts for the figures over directions", "known_error": "In our tests on CdTe, ZnGeP₂, GaAs and ZnO, whose gaps in r²SCAN are under 1.5 eV, the largest entries were 1.2, 1.2, 1.35 and 3.2 times those measured with infrared light (ZnO's by Zu et al., arXiv:2304.14532), and a smaller entry was far rougher."}, "notes": ["The response has local fields but no excitons, and keeps r²SCAN's own gap, which is about 0.9 eV on its k-mesh, though a mesh can miss the band edges.", "d is half of χ⁽²⁾, in Voigt's notation with x along a and y in the plane of a and b. Symmetry, and Kleinman's at low frequency, gives the entries that aren't listed, and all change sign in the inverted crystal.", "A powder's d is Kurtz and Perry's root mean square over orientations, which ignores phase matching. The largest d is a size, without its sign.", "The values leave out spin–orbit coupling."], "structure": {"cell": {"a": 4.868, "b": 5.502, "c": 8.104, "alpha": 91.51, "beta": 93.48, "gamma": 108.03}, "sites": [["Pt", "1a", 0, 0, 0], ["Pt", "1a", 0.1471, 0.283, 0.442], ["Si", "1a", 0.2045, 0.7375, 0.8379], ["Si", "1a", 0.3245, 0.0389, 0.2457], ["Si", "1a", 0.5012, 0.3092, 0.6743], ["Si", "1a", 0.7083, 0.6155, 0.1107], ["Si", "1a", 0.8134, 0.2471, 0.1961], ["Si", "1a", 0.8156, 0.8932, 0.5152], ["P", "1a", 0.339, 0.403, 0.9203], ["P", "1a", 0.4431, 0.682, 0.3273], ["P", "1a", 0.6423, 0.9778, 0.7593], ["P", "1a", 0.9427, 0.5554, 0.6046]], "relaxed_in": "r²SCAN", "starting_structure": "a calculated one from the Materials Project"}, "values": {"powder_d_pm_per_V": 59.9, "largest_d_with_pump_and_harmonic_polarised_alike_pm_per_V": 130, "light_polarised_for_that_d": "at θ = 72° from z and φ = −137° from x", "d_pm_per_V": {"d16": -72.9, "d12": -35.5, "d14": 32.2, "d32": 15.6, "d11": 14.8, "d33": -10.4, "d31": 6.77, "d22": 5.03, "d13": -2.17, "d23": -2.12}, "refractive_indices_for_light_polarised": {"at θ = 76° from z and φ = −155° from x": 3.907, "at θ = 14° from z and φ = 27° from x": 4.091, "at θ = 90° from z and φ = −64° from x": 4.125}, "miller_ratio_pm_per_V": 0.017}, "ground_state": {"method": "r²SCAN", "program": "dft", "energy_above_hull_meV_per_atom": 0, "magnetic_order": "none"}, "notes_on_the_results": {"notes": ["Miller's ratio is the powder's d over the cube of the mean linear susceptibility. The run bounds its own numerical error at 0.12 pm/V in an entry of d.", "The remaining notes are on the crystal's structure and ground state.", "At its size, the gap in r²SCAN is typically 20 to 40% too narrow, by our tests, and can be under half the real one."]}, "run_times": {"this_property": ["r²SCAN DFPT Raman tensors and χ⁽²⁾ with their ground state (12 atoms, 60 k-points, 540-point k-mesh for the density and further k-points of its own for the field's response): 17 min on 16 vCPUs (AMD EPYC)."]}}